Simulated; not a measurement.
{"fragment": "CH2C(C)CH2", "formula": "C4H4", "face": "β-Mo₂N(001)", "about": "Part of a network of reactions for the thermal atomic layer deposition of Mo2N on itself. The slab was cut from the crystal at rev-vdW-DF2's lattice (a = 4.244, c = 7.987 Å), and is 10.3 Å thick, with its lowest 67% of atoms held and Mo and N outermost. In rev-vdW-DF2 it had the lowest surface energy of 12 endings with the film's own formula, of 8 low-index faces that aren't polar, each in its smallest cell. In rev-vdW-DF2's tests of this slab with Cl, CO and an adatom, a finer k-mesh than the energies' moved an energy of adsorption by up to 0.03 eV (1.3%), a wider cell (where the site was the same) by 0.01 eV (0.4%), and more held layers by 0.01 eV (0.6%), where the percentages are of those energies' mean size. In rev-vdW-DF2 3.5% of the bulk crystal's phonon modes are imaginary, down to 125i cm⁻¹, so it may distort, though this slab didn't. By that functional's static energies this ending would take up more N wherever the film is stable, so a lone fragment here binds to a face that would probably be partly covered. Vibrations are taken on a rigid slab, so by the reduced mass the stretch of a bond to one of its N, other than H's, can be a quarter or more too low. The film is taken to be this form of the crystal, though it may grow in another, or be amorphous.", "method": "Plane-wave PAW DFT. rev-vdW-DF2 made the structures and vibrations, from starts that learned potentials proposed, and r²SCAN+rVV10, optB88-vdW and RPBE are single points on those structures. optB88-vdW is close kin to rev-vdW-DF2, so their agreement shows little, and RPBE has no dispersion, so it binds large fragments too weakly. A star marks what is adsorbed. Each fragment is alone in its cell on a clean face, where a film that grows is crowded and rough. Energies are electronic, with no zero-point energy unless they say so. The slab is Mo72N36, with its lowest 72 atoms held, in a cell of 1.08 nm² by 27.5 Å, with a dipole correction. Its k-mesh is 2×2 shifted for structures and 3×3 shifted for energies, which are extrapolated from a Gaussian smearing of 0.2 eV. Each energy had a search for lower electronic states. rev-vdW-DF2's also tested for a magnet, and the other methods have spin only where it found one. Free molecules and solids were relaxed in rev-vdW-DF2 too, in cells and meshes of their own, and each method has one cutoff for them and the slab. Atoms count as bonded within 1.22 times the sum of their covalent radii plus 0.1 Å, and hollows of different stacking aren't told apart. Wavenumbers are with the slab held still, so by the reduced mass the stretch of a bond to one of its atoms is too low, by up to about half where that atom is much the lighter.", "search": "The learned potential PET-MAD relaxed 112 starts, which were made by docking it at random sites. It then tried 64 changes to the lowest. Another learned potential relaxed 144 more starts. DFT relaxed 2 of the proposed structures.", "known_errors": ["Against 9 binding energies of H, O and small molecules on Ru, Rh and Ir, derived from measurements, the mean absolute error was 0.33 eV (29% of the mean size) in rev-vdW-DF2, 0.49 (43%) in r²SCAN+rVV10, 0.33 (29%) in optB88-vdW and 0.29 (25%) in RPBE. In rev-vdW-DF2, all of them were too strong. RPBE's error is mostly that of NH₃ and two alkanes, which it binds too weakly or not at all. In rev-vdW-DF2, 7 differences between them of over 0.2 eV (0.61 on average) were 25% off, and 100% had the right sign. So rev-vdW-DF2 missed our pass mark (0.2 eV and 25%, with differences under 50% off and 85% right in sign). Trends between faces are barely tested. No measured case had a halogen, a precursor or a large ligand, or was on Mo or a compound.", "A random 75 early fragments were searched again, about three times as hard and from another seed. In rev-vdW-DF2 that found a state over 0.1 eV lower (3% of a mean formation energy) in 6 of them, by at most 0.8 eV. The larger ones among them had had about 50 to 65 starts on PET-MAD, where later ones have 112."], "first_starts_that_became_something_else_on_PET-MAD": {"cyclo[C(CH2)CCH2]*": 4, "CH2CCCH2*": 2}, "formation_energy_eV": {"reaction": "4 CH4(g) → CH2C(C)CH2* + 6 H2(g)", "rev-vdW-DF2": 2.6, "r²SCAN+rVV10": 3.01, "optB88-vdW": 2.65, "RPBE": 4.12, "range": "1.52 eV, 49% of their mean size (0.41 eV without RPBE)", "signs": "agree"}, "in_rev-vdW-DF2": {"bonded": "C to 4 Mo; C to 2 Mo; C to 1 Mo (×2)", "bonds_to_the_slab_Å": {"C1–Mo(s)": [2.15, 2.15, 2.32, 2.41], "C2–Mo(s)": [2.45, 2.54], "C3–Mo(s)": [2.25], "C6–Mo(s)": [2.23]}, "own_bonds_Å": {"C1–C2": 1.45, "C2–C3": 1.45, "C3–H4": 1.09, "C3–H5": 1.09, "C2–C6": 1.46, "C6–H7": 1.09, "C6–H8": 1.09}, "bader_charge_e": -1.32, "bader_charges_e": {"C1": -0.85, "C2": -0.07, "C3": -0.25, "H4": 0.01, "H5": 0.04, "C6": -0.24, "H7": 0.01, "H8": 0.03}, "work_function_eV": {"clean": 4.15, "with_it": 4.12}, "d_band_centre_of_the_bonded_atoms_when_clean_eV": -0.3, "largest_move_of_a_slab_atom_Å": 0.15, "wavenumbers_cm-1": "175 200 230 303 352 380 459 567 597 646 682 836 879 900 969 1027 1262 1271 1397 1402 3000 3008 3071 3086", "poses_and_their_eV_above_it_on_the_structures_mesh": [["C to 4 Mo; C to 2 Mo; C to 1 Mo (×2)", 0.0], ["C to 3 Mo; C to 1 Mo (×2); C to 2 Mo", 1.64]], "structure_Å": "C1 0.00 0.00 0.78; C2 1.05 0.00 1.77; C3 1.64 -1.29 2.08; H4 2.56 -1.29 2.66; H5 0.93 -2.07 2.37; C6 1.69 1.29 2.01; H7 2.64 1.27 2.56; H8 1.01 2.07 2.35; Mo(s) 1.64 1.46 -0.21; Mo(s) -1.28 -1.39 -0.25; Mo(s) 1.59 -1.40 -0.16; Mo(s) -1.25 1.41 -0.25"}, "run_times": ["a search for a fragment's poses with the learned potential PET-MAD (116 atoms): 757 s on 16 vCPUs (AMD EPYC).", "relaxations with a learned potential, and not DFT (116 atoms): 22 s on one shared H100.", "rev-vdW-DF2 relaxation of a slab, 3 runs (108 to 116 atoms): 56 to 172 s each on 16 vCPUs (AMD EPYC).", "rev-vdW-DF2 single point on a slab, with a search for lower electronic states, 3 runs (108 to 116 atoms): 31 to 1,487 s each on 16 vCPUs (AMD EPYC, Intel Xeon).", "r²SCAN+rVV10 single point on a slab, with a search for lower electronic states, 2 runs (108 to 116 atoms): 227 to 261 s each on 16 vCPUs (AMD EPYC).", "optB88-vdW single point on a slab, with a search for lower electronic states, 2 runs (108 to 116 atoms): 95 to 161 s each on 16 vCPUs (Intel Xeon).", "RPBE single point on a slab, with a search for lower electronic states, 2 runs (108 to 116 atoms): 79 to 122 s each on 16 vCPUs (AMD EPYC, Intel Xeon).", "rev-vdW-DF2 force constants of an adsorbate by finite differences in the DFT code, 2 runs (116 atoms): 572 to 590 s each on 16 vCPUs (AMD EPYC)."]}